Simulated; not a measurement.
{"formula": "HfNb2Au6", "space_group": "R-3m", "property": "relaxed structure and formation energy", "method": {"name": "r²SCAN", "program": "our DFT code", "known_error": "On alloys and other crystals with few anions or none in our tests, it missed measured formation enthalpies by 0.05 eV per atom and volumes by 1.5% on average. Its competing phases and elements may have used any of our builds. Put on one zero, their energies agreed within 0.13 meV per atom in nine of ten, but about one magnetic run in fifty ended in another state."}, "notes": ["A learned potential took the relaxation's first steps, and DFT finished it. No distortion of lower symmetry was looked for, except any that an order of spins or orbitals brings, so the crystal may be unstable against one.", "The values with spin–orbit coupling rest on a further run, with no atom moved. All the others leave it out. In our tests on six compounds, our DFT code and VASP differed by 0.01 eV per atom on average in the coupling's effect on the formation energy.", "The hull is built from a list of measured and predicted phases of these elements, in the same method. Most of those were relaxed by a learned potential and then loosely by DFT, which in a few left the potential's cell as it was.", "In our tests the cohesive energies of 22 transition metals missed by 0.4 eV per atom on average, and a compound carries its elements' errors in proportion.", "The states at the Fermi level are averaged over about 0.1 eV.", "The formation energy is relative to hcp Hf, bcc Nb and fcc Au.", "Our list of phases has no other structure of this formula, so none was compared."], "values": {"formation_energy_eV_per_atom": -0.295, "energy_above_hull_meV_per_atom": 27, "cohesive_energy_eV_per_atom": 4.71, "band_gap_eV": 0.0, "states_at_fermi_level_per_eV_per_atom": 0.32, "unenhanced_sommerfeld_coefficient_mJ_per_K2_per_mol_of_atoms": 0.76, "density_g_per_cm3": 16.24, "volume_Å3_per_atom": 17.57, "magnetic_order": "none", "formation_energy_with_spin_orbit_eV_per_atom": -0.337, "band_gap_with_spin_orbit_eV": 0.0, "states_at_fermi_level_with_spin_orbit_per_eV_per_atom": 0.32, "dimensions_of_bonding": 3, "is_polar": false, "nearest_neighbours_Å": {"Nb–Nb": 2.51, "Au–Au": 2.69, "Hf–Nb": 2.92}, "neighbours": {"Hf": "2 Nb at 2.92 Å and 12 Au at 3.03 Å", "Nb": "1 Nb at 2.51 Å, 1 Hf at 2.92 Å and 12 Au (6 at 2.98 and 6 at 3.10 Å)", "Au": "5 Au (1 at 2.69, 2 at 2.70 and 2 at 2.79 Å), 4 Nb (2 at 2.98 and 2 at 3.10 Å) and 2 Hf at 3.03 Å"}, "lowest_mixture_of_other_formulas": [{"formula": "HfAu4", "space_group": "Pnma", "share_of_atoms": 0.556, "formation_energy_eV_per_atom": -0.433, "structure_is_by_analogy": true}, {"formula": "Nb3Au2", "space_group": "I4/mmm", "share_of_atoms": 0.278, "formation_energy_eV_per_atom": -0.193, "structure_is_from": "the Materials Project"}, {"formula": "NbAu2", "space_group": "P6/mmm", "share_of_atoms": 0.167, "formation_energy_eV_per_atom": -0.168, "structure_is_from": "the Materials Project"}], "energy_above_that_mixture_meV_per_atom": 27}, "structure": {"cell": {"a": 8.094, "c": 8.36}, "sites": [["Hf", "3a", 0, 0, 0], ["Nb", "6c", 0, 0, 0.3497], ["Au", "18g", 0.334, 0, 0.5]], "relaxed_in": "r²SCAN", "before_relaxation": {"source": "a calculated one from the Alexandria database", "space_group": "R-3m", "cell": {"a": 8.159, "c": 8.44}, "sites": [["Hf", "3a", 0, 0, 0], ["Nb", "6c", 0, 0, 0.3473], ["Au", "18g", 0.3339, 0, 0.5]]}}, "notes_on_the_results": {"notes": ["No lower state came from starting with parallel or opposed spins. The first, coarse run had moments, which died in the relaxation."]}, "run_times": {"relaxation_and_ground_state": ["The learned potential PET-MAD, first guess at the structure, which DFT may not use (9 atoms): 12 s on 4 vCPUs (AMD EPYC).", "Our DFT code, r²SCAN single point, 9 runs (9 atoms): from 12 s (250 k-points, light settings) to 31 s (250 k-points, spin-polarised, light settings) on 4 vCPUs (AMD EPYC), summing to 3.0 min.", "Our DFT code, r²SCAN single point, 4 runs (18 atoms, spin-polarised, light settings): from 13 s (5×5×5 k-mesh) to 42 s (250 k-points) on 16 vCPUs (AMD EPYC), summing to 1.7 min.", "Our DFT code, r²SCAN relaxation, 2 runs (9 atoms, 250 k-points, spin-polarised, 10 steps): 33 to 34 s each on 16 vCPUs (AMD EPYC).", "Our DFT code, r²SCAN single point with band energies (9 atoms, 7×7×7 k-mesh, bands at 155 k-points): 11 s on 16 vCPUs (AMD EPYC).", "Our DFT code, r²SCAN single point with density of states (9 atoms, 128 k-points, 1,024-point k-mesh for the density of states): 23 s on 4 vCPUs (AMD EPYC).", "Our DFT code, r²SCAN+SOC single point with density of states (9 atoms, 128 k-points, 1,024-point k-mesh for the density of states): 24 s on 16 vCPUs (AMD EPYC).", "Together these used 69 vCPU-minutes."]}}